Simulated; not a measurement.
{"formula": "KCaCo2Cl8", "space_group": "P-1", "property": "electric field gradients and quadrupole couplings", "method": {"name": "r²SCAN+U+rVV10 (U = 2.3 eV on Co)", "program": "dft", "known_error": "In our tests on 74 crystals, none a known magnet or with a U, 83 quadrupole couplings lay typically 10% from the measured ones, but small ones can be far off, and in four salts with nearly degenerate d orbitals Fe's Mössbauer splittings were mostly 1.6 to 3 times too large."}, "notes": ["The gradients are for atoms at rest. Vzz is the tensor's principal value of largest size. A coupling is the size of eQVzz/h, for the isotope's tabulated quadrupole moment Q (Stone, IAEA, INDC(NDS)-0833, 2021). A site's number counts its element's sites in the structure's order.", "The gradients are those of the magnetic state, whose order, uneven filling of the orbitals or slight distortion can give a site a gradient or an asymmetry that the structure's symmetry forbids. Where it makes a site's atoms differ, the largest is given. An NQR line leaves out the hyperfine field of that order, which would split it.", "The remaining notes are on the crystal's structure and ground state.", "In our tests on five chlorides and bromides, the gap in r²SCAN with a U was up to 1.5 eV too narrow.", "r²SCAN+U+rVV10 can choose the wrong magnetic order, or give one to a crystal that really has none.", "With a U, an order of the d orbitals can distort a crystal far more than it really does."], "caution": "Some of these results are doubtful; see the notes after them.", "structure": {"cell": {"a": 6.276, "b": 6.411, "c": 9.452, "alpha": 92.19, "beta": 106.15, "gamma": 119.2}, "sites": [["K", "1a", 0, 0, 0], ["Ca", "1g", 0, 0.5, 0.5], ["Co", "2i", 0.4917, 0.2446, 0.7557], ["Cl", "2i", 0.1039, 0.2117, 0.6808], ["Cl", "2i", 0.2221, 0.4241, 0.3074], ["Cl", "2i", 0.3691, 0.7094, 0.9975], ["Cl", "2i", 0.4622, 0.899, 0.6672]], "relaxed_in": "r²SCAN+U+rVV10 (U = 2.3 eV on Co)", "starting_structure": "a calculated one from the Alexandria database"}, "values": {"sites": {"K": {"Vzz_1e21_V_per_m2": 0.64, "asymmetry": 0.81, "isotope": "39K", "quadrupole_coupling_size_MHz": 0.933, "highest_NQR_line_MHz": 0.515}, "Ca": {"Vzz_1e21_V_per_m2": 0.64, "asymmetry": 0.8, "isotope": "43Ca", "quadrupole_coupling_size_MHz": 0.63, "highest_NQR_line_MHz": 0.126}, "Co": {"Vzz_1e21_V_per_m2": -5.9, "asymmetry": 0.08, "isotope": "59Co", "quadrupole_coupling_size_MHz": 59.9, "highest_NQR_line_MHz": 12.8}, "Cl1": {"Vzz_1e21_V_per_m2": 8.55, "asymmetry": 0.51, "Vzz_axis": "towards a neighbouring Co", "isotope": "35Cl", "quadrupole_coupling_size_MHz": 16.9, "highest_NQR_line_MHz": 8.8}, "Cl2": {"Vzz_1e21_V_per_m2": 8.91, "asymmetry": 0.4, "Vzz_axis": "towards a neighbouring Co", "isotope": "35Cl", "quadrupole_coupling_size_MHz": 17.6, "highest_NQR_line_MHz": 9.04}, "Cl3": {"Vzz_1e21_V_per_m2": -8.2, "asymmetry": 0.35, "Vzz_axis": "along a", "isotope": "35Cl", "quadrupole_coupling_size_MHz": 16.2, "highest_NQR_line_MHz": 8.26}, "Cl4": {"Vzz_1e21_V_per_m2": 9.09, "asymmetry": 0.52, "Vzz_axis": "towards a neighbouring Co", "isotope": "35Cl", "quadrupole_coupling_size_MHz": 17.9, "highest_NQR_line_MHz": 9.37}}}, "ground_state": {"method": "r²SCAN+U+rVV10", "program": "dft", "energy_above_hull_meV_per_atom": 98, "magnetic_order": "ferromagnetic", "kind_of_order_is_decided_in_this_method": false}, "notes_on_the_results": {"notes": ["By Löwdin's projections, Cl1's p orbital along the axis of Vzz holds 1.77 electrons, and the two across it 1.90 each on average; Cl2's p orbital along the axis of Vzz holds 1.77 electrons, and the two across it 1.91 each on average; Cl4's p orbital along the axis of Vzz holds 1.77 electrons, and the two across it 1.90 each on average. These counts move charge from anions to cations, so they compare only between sites with like neighbours, and to about 0.03 electron. In our tests an imbalance of under 0.2 electron followed the gradient poorly.", "Where the asymmetry is near 1, Vzz's sign and axis say little.", "The remaining notes are on the crystal's structure and ground state.", "The crystal's relaxation began in space group R-3 with 12 atoms in the primitive cell, and didn't keep that symmetry.", "The magnetic order is undecided, since the lowest states are too close to rank with confidence.", "The electrons with a U may settle in several states, and this is the lowest that a search found in this cell."]}, "run_times": {"this_property": ["r²SCAN+U+rVV10 single point with electric field gradients (12 atoms, 144 k-points, spin-polarised): 73 s on 16 vCPUs (Intel Xeon).", "r²SCAN+U+rVV10 single point (12 atoms, 144 k-points, spin-polarised): 89 s on 16 vCPUs (Intel Xeon).", "Together these used 43 vCPU-minutes."]}}